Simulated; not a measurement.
{"formula": "Na2(NH3)8P3H3", "space_group": "P2_1/m", "property": "electric field gradients and quadrupole couplings", "method": {"name": "r²SCAN+rVV10", "program": "dft", "known_error": "In our tests on 74 crystals, 83 quadrupole couplings of various elements lay typically 10% from the measured ones, and within 25% four times in five, though small ones can be far off."}, "notes": ["The gradients are for atoms at rest. Vzz is the tensor's principal value of largest size. A coupling is the size of eQVzz/h, for the isotope's tabulated quadrupole moment Q (Stone, IAEA, INDC(NDS)-0833, 2021). A site's number counts its element's sites in the structure's order.", "Our tests had no ²H, and no ¹⁴N in a molecule. Where water or a CH₃, NH₃ or NH₄ group turns, a measured coupling is an average, and can be far smaller.", "The remaining notes are on the crystal's structure and ground state.", "In a crystal of molecules, the gap in r²SCAN+rVV10 was typically 35 to 45% narrower than by G₀W₀ in our tests."], "structure": {"cell": {"a": 7.223, "b": 10.07, "c": 10.408, "beta": 95.47}, "sites": [["Na", "2e", 0.1253, 0.25, 0.0024], ["Na", "2e", 0.1637, 0.25, 0.5483], ["P", "2e", 0.4853, 0.25, 0.2583], ["P", "4f", 0.333, 0.0668, 0.2026], ["N", "2e", 0.4221, 0.25, 0.7208], ["N", "2e", 0.783, 0.25, 0.9943], ["N", "2e", 0.8674, 0.25, 0.6548], ["N", "2e", 0.9847, 0.25, 0.3328], ["N", "4f", 0.1458, 0.0611, 0.8501], ["N", "4f", 0.2393, 0.0095, 0.5358], ["H", "2e", 0.3526, 0.25, 0.8012], ["H", "2e", 0.4537, 0.25, 0.3915], ["H", "2e", 0.7248, 0.25, 0.0799], ["H", "2e", 0.7625, 0.25, 0.5823], ["H", "2e", 0.844, 0.25, 0.3084], ["H", "4f", 0.0353, 0.0019, 0.8655], ["H", "4f", 0.035, 0.1704, 0.2862], ["H", "4f", 0.1577, 0.6693, 0.2902], ["H", "4f", 0.1385, 0.0747, 0.7529], ["H", "4f", 0.1469, 0.5665, 0.5373], ["H", "4f", 0.263, 0.0066, 0.8725], ["H", "4f", 0.2715, 0.6697, 0.0554], ["H", "4f", 0.2907, 0.0052, 0.4477], ["H", "4f", 0.3476, 0.513, 0.6026], ["H", "4f", 0.4441, 0.0378, 0.0995], ["H", "4f", 0.5054, 0.1679, 0.7281]], "relaxed_in": "r²SCAN+rVV10", "starting_structure": "a measured one from the Crystallography Open Database"}, "values": {"sites": {"Na1": {"Vzz_1e21_V_per_m2": 0.49, "asymmetry": 0.53, "Vzz_axis": "at 30° to its shortest bond (to N)", "isotope": "23Na", "quadrupole_coupling_size_MHz": 1.24, "highest_NQR_line_MHz": 0.649}, "Na2": {"Vzz_1e21_V_per_m2": 1.4, "asymmetry": 0.32, "Vzz_axis": "at 86° to its shortest bond (to N)", "isotope": "23Na", "quadrupole_coupling_size_MHz": 3.51, "highest_NQR_line_MHz": 1.79}, "P1": {"Vzz_1e21_V_per_m2": -9.17, "asymmetry": 0.09}, "P2": {"Vzz_1e21_V_per_m2": -11.7, "asymmetry": 0.67}, "N1": {"Vzz_1e21_V_per_m2": -7.42, "asymmetry": 0.06, "isotope": "14N", "quadrupole_coupling_size_MHz": 3.67, "highest_NQR_line_MHz": 2.8}, "N2": {"Vzz_1e21_V_per_m2": -7.59, "asymmetry": 0.06, "isotope": "14N", "quadrupole_coupling_size_MHz": 3.75, "highest_NQR_line_MHz": 2.87}, "N3": {"Vzz_1e21_V_per_m2": -7.56, "asymmetry": 0.05, "isotope": "14N", "quadrupole_coupling_size_MHz": 3.73, "highest_NQR_line_MHz": 2.84}, "N4": {"Vzz_1e21_V_per_m2": -7.22, "asymmetry": 0.05, "isotope": "14N", "quadrupole_coupling_size_MHz": 3.57, "highest_NQR_line_MHz": 2.72}, "N5": {"Vzz_1e21_V_per_m2": -7.48, "asymmetry": 0.04, "isotope": "14N", "quadrupole_coupling_size_MHz": 3.7, "highest_NQR_line_MHz": 2.81}, "N6": {"Vzz_1e21_V_per_m2": -7.54, "asymmetry": 0.04, "isotope": "14N", "quadrupole_coupling_size_MHz": 3.73, "highest_NQR_line_MHz": 2.84}, "H1": {"Vzz_1e21_V_per_m2": 3.7, "asymmetry": 0.11, "isotope": "2H", "quadrupole_coupling_size_MHz": 0.255, "highest_NQR_line_MHz": 0.198}, "H2": {"Vzz_1e21_V_per_m2": 1.71, "asymmetry": 0.07, "isotope": "2H", "quadrupole_coupling_size_MHz": 0.118, "highest_NQR_line_MHz": 0.091}, "H3": {"Vzz_1e21_V_per_m2": 3.45, "asymmetry": 0.12, "isotope": "2H", "quadrupole_coupling_size_MHz": 0.238, "highest_NQR_line_MHz": 0.186}, "H4": {"Vzz_1e21_V_per_m2": 3.65, "asymmetry": 0.11, "isotope": "2H", "quadrupole_coupling_size_MHz": 0.252, "highest_NQR_line_MHz": 0.196}, "H5": {"Vzz_1e21_V_per_m2": 3.32, "asymmetry": 0.11, "isotope": "2H", "quadrupole_coupling_size_MHz": 0.229, "highest_NQR_line_MHz": 0.179}, "H6": {"Vzz_1e21_V_per_m2": 3.44, "asymmetry": 0.11, "isotope": "2H", "quadrupole_coupling_size_MHz": 0.237, "highest_NQR_line_MHz": 0.185}, "H7": {"Vzz_1e21_V_per_m2": 3.49, "asymmetry": 0.1, "isotope": "2H", "quadrupole_coupling_size_MHz": 0.242, "highest_NQR_line_MHz": 0.187}, "H8": {"Vzz_1e21_V_per_m2": 3.52, "asymmetry": 0.1, "isotope": "2H", "quadrupole_coupling_size_MHz": 0.244, "highest_NQR_line_MHz": 0.189}, "H9": {"Vzz_1e21_V_per_m2": 3.63, "asymmetry": 0.11, "isotope": "2H", "quadrupole_coupling_size_MHz": 0.251, "highest_NQR_line_MHz": 0.195}, "H10": {"Vzz_1e21_V_per_m2": 3.64, "asymmetry": 0.11, "isotope": "2H", "quadrupole_coupling_size_MHz": 0.252, "highest_NQR_line_MHz": 0.196}, "H11": {"Vzz_1e21_V_per_m2": 3.65, "asymmetry": 0.11, "isotope": "2H", "quadrupole_coupling_size_MHz": 0.252, "highest_NQR_line_MHz": 0.196}, "H12": {"Vzz_1e21_V_per_m2": 3.62, "asymmetry": 0.12, "isotope": "2H", "quadrupole_coupling_size_MHz": 0.25, "highest_NQR_line_MHz": 0.195}, "H13": {"Vzz_1e21_V_per_m2": 3.41, "asymmetry": 0.12, "isotope": "2H", "quadrupole_coupling_size_MHz": 0.236, "highest_NQR_line_MHz": 0.184}, "H14": {"Vzz_1e21_V_per_m2": 3.45, "asymmetry": 0.12, "isotope": "2H", "quadrupole_coupling_size_MHz": 0.238, "highest_NQR_line_MHz": 0.186}, "H15": {"Vzz_1e21_V_per_m2": 1.74, "asymmetry": 0.14, "isotope": "2H", "quadrupole_coupling_size_MHz": 0.12, "highest_NQR_line_MHz": 0.095}, "H16": {"Vzz_1e21_V_per_m2": 3.41, "asymmetry": 0.12, "isotope": "2H", "quadrupole_coupling_size_MHz": 0.236, "highest_NQR_line_MHz": 0.184}}}, "ground_state": {"method": "r²SCAN+rVV10", "program": "dft", "energy_above_hull_meV_per_atom": 0, "magnetic_order": "none"}, "notes_on_the_results": {"notes": ["The remaining notes are on the crystal's structure and ground state.", "Its volume ends 7% smaller than in the measured structure from which it began. The calculation leaves out thermal and zero-point expansion."]}, "run_times": {"this_property": ["r²SCAN+rVV10 single point with electric field gradients (80 atoms, 54 k-points): 14 s on 16 vCPUs (AMD EPYC)."]}}